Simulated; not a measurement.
{"material": "PdSn₄ on GaAs(001)", "family": "metallic compounds on III–V and II–VI semiconductors", "design": {"semiconductor": "GaAs", "face": "(001)", "contact": "PdSn4"}, "name": "PdSn₄ on GaAs(001)", "semiconductor": "GaAs", "semiconductor_face": "(001)", "contact": "PdSn4", "contact_structure": "relaxed from COD 1536196", "contact_space_group": "Ccce", "spin": "none, so any magnetic order is left out", "terminating_element": null, "segregated_element": null, "method": "Periodic cells of alternating semiconductor and contact, each with two interfaces and its own orientation of the contact, which takes the strain. The learned potential PET-MAD chose each cell's endings and arrangement. Our DFT code then relaxed all but the semiconductor's middle in r²SCAN (PAW, 480 eV). A barrier joins r²SCAN's Fermi level to the bulk's HSE06 band edges through the electrostatic potential in that middle, with spin–orbit coupling in the valence edge. It and the interface energy are means of the cell's two interfaces. The interface energy is against the bulk semiconductor and the strained contact, whose strain energy is the learned potential's, at the chemical potentials given, which are in the middle of any range that is left free, and against the pure element for any added atoms. That with no reservoir has each cell at the potentials that favour it least, of those that the two crystals allow. A relaxation has settled once its forces are under 0.12 eV/Å and the next step promises under 0.03 eV, or once they are under 0.35 eV/Å and two steps have gained under 0.03 eV.", "check_against_measurements": {"summary": "This method failed its comparison with measurements on such contacts. Against 47 published barriers of cleanly laid contacts on III–V crystals, nearly all pure metals and two on an antimony-covered face, it was 0.30 eV off (root mean square), and 0.19 eV too low on average. The difference between two contacts on one crystal was 0.22 eV off, which is worse than the 0.17 eV of predicting none, though the difference between two semiconductors under one metal did beat that. These compounds, the ordered alloys and interface energies are unchecked. So these values are this method's, and aren't known to be a real contact's.", "properties": {}}, "notes": ["arsenic's chemical potential is against its layers as r²SCAN relaxed them, which lie much further apart than in grey arsenic", "every interface is clean and at 0 K; the search lets the outer 3 to 4 Å of each crystal mix, which for a reactive metal can take up most or all of the contact, as that may be only 11 Å thick", "the search is short and can miss the lowest arrangement, and the barriers have no image lowering or band bending", "the k-mesh is shifted to leave out the zone's centre, so states at a band's very edge aren't sampled; a negative barrier means that the Fermi level lies in the band, and its size is rough", "VASP supplied the band edges' small steps from the k-mesh to the true extrema, and the spin–orbit shift"], "caution": "Some of these results are doubtful; see the notes after them.", "electron_barrier_eV": 0.66, "hole_barrier_eV": 0.57, "hse06_band_gap_eV": 1.23, "interface_energy_J_per_m2": 0.66, "interface_energy_with_no_reservoir_J_per_m2": 0.94, "values_are": "means over the cells", "cells_without_a_result": 0, "barrier_standard_error_eV": 0.11, "barrier_standard_error_is": "from these cells' scatter", "chemical_potentials_against_the_elements_eV": {"Ga": -0.45, "As": -0.45, "Pd": -0.63, "Sn": -0.16}, "cells": [{"contact_face": "(010)", "contact_strains_percent": [-1.5, -2.3], "area_angstrom2": 80.4, "formula": "As45Ga40Pd8Sn42", "electron_barrier_eV": 0.55, "hole_barrier_eV": 0.67, "interface_energy_J_per_m2": 0.63, "k_mesh": [4, 4, 1], "largest_force_eV_per_angstrom": 0.05, "relaxation_settled": true, "thickest_mixed_layer_angstrom": 0.0, "contact_atoms": 50, "contact_atoms_over_3.6_angstrom_from_the_semiconductors": 40, "structure_from_the_learned_potential": {"lattice_angstrom": [[4.01, 8.019, 0.0], [-8.019, 4.01, 0.0], [0.951, 2.788, 40.499]], "species": ["Sn", "Sn", "Sn", "Sn", "Sn", "Sn", "Sn", "Sn", "Sn", "Sn", "Sn", "Sn", "Sn", "As", "As", "As", "As", "As", "Ga", "Ga", "Ga", "Ga", "Ga", "As", "As", "As", "As", "As", "Ga", "Ga", "Ga", "Ga", "Ga", "As", "As", "As", "As", "As", "Ga", "Ga", "Ga", "Ga", "Ga", "As", "As", "As", "As", "As", "Ga", "Ga", "Ga", "Ga", "Ga", "As", "As", "As", "As", "As", "Ga", "Ga", "Ga", "Ga", "Ga", "As", "As", "As", "As", "As", "Ga", "Ga", "Ga", "Ga", "Ga", "As", "As", "As", "As", "As", "Ga", "Ga", "Ga", "Ga", "Ga", "As", "As", "As", "As", "As", "Ga", "Ga", "Ga", "Ga", "Ga", "As", "As", "As", "As", "As", "Sn", "Sn", "Sn", "Sn", "Sn", "Sn", "Sn", "Sn", "Sn", "Sn", "Sn", "Sn", "Sn", "Pd", "Pd", "Pd", "Pd", "Sn", "Sn", "Sn", "Sn", "Sn", "Sn", "Sn", "Sn", "Sn", "Sn", "Sn", "Sn", "Sn", "Sn", "Sn", "Sn", "Pd", "Pd", "Pd", "Pd"], "cartesian_positions_angstrom": [[-2.416, 1.693, -15.805], [-1.579, 6.326, -15.818], [1.707, 6.447, -15.81], [-1.693, 9.593, -15.813], [-4.313, 4.302, -15.745], [0.314, 3.721, -15.741], [-4.385, 7.756, -15.703], [-7.62, 4.282, -15.704], [-0.015, 8.013, -13.2], [3.184, 7.984, -13.032], [-3.182, 8.041, -13.021], [-0.547, 3.979, -12.946], [-3.449, 4.026, -12.952], [-4.004, 10.02, -11.424], [-0.036, 1.938, -11.365], [-3.968, 6.064, -11.364], [-4.001, 1.989, -11.356], [-0.003, 6.02, -11.353], [-6.012, 6.008, -9.965], [2.026, 5.934, -9.962], [-2.019, 10.097, -9.961], [-2.009, 1.985, -9.9], [-1.997, 6.025, -9.898], [-1.998, 8.062, -8.541], [2.003, 7.969, -8.541], [-6.015, 7.987, -8.514], [-6.011, 4.032, -8.512], [-2.003, 4.005, -8.504], [0.002, 8.017, -7.103], [3.996, 8.016, -7.098], [-3.994, 8.019, -7.099], [-0.005, 4.001, -7.082], [-4.002, 4.014, -7.081], [-4.008, 2.0, -5.681], [-4.007, 6.019, -5.676], [-4.009, 10.021, -5.682], [-0.002, 1.995, -5.676], [-0.001, 6.014, -5.681], [2.005, 6.015, -4.253], [-2.005, 2.005, -4.253], [-2.005, 6.015, -4.253], [-2.005, 10.024, -4.253], [-6.015, 6.015, -4.253], [2.005, 8.019, -2.835], [-2.005, 4.01, -2.835], [-2.005, 8.019, -2.835], [-6.015, 4.01, -2.835], [2.005, 4.01, -2.835], [-4.01, 8.019, -1.418], [4.01, 8.019, -1.418], [0.0, 4.01, -1.418], [0.0, 8.019, -1.418], [-4.01, 4.01, -1.418], [-4.01, 10.024, 0.0], [0.0, 2.005, 0.0], [0.0, 6.015, 0.0], [-4.01, 2.005, 0.0], [-4.01, 6.015, 0.0], [-2.005, 6.015, 1.418], [-2.005, 10.024, 1.418], [-6.015, 6.015, 1.418], [2.005, 6.015, 1.418], [-2.005, 2.005, 1.418], [-2.005, 8.019, 2.835], [-6.015, 4.01, 2.835], [2.005, 4.01, 2.835], [2.005, 8.019, 2.835], [-2.005, 4.01, 2.835], [0.0, 4.01, 4.253], [0.0, 8.019, 4.253], [-4.01, 4.01, 4.253], [-4.01, 8.019, 4.253], [0.0, 0.0, 4.253], [0.004, 6.013, 5.683], [-4.008, 2.002, 5.672], [-4.014, 6.017, 5.674], [-4.016, 10.026, 5.682], [0.004, 2.005, 5.685], [-2.01, 6.022, 7.08], [-2.003, 10.029, 7.079], [-2.009, 1.996, 7.09], [-6.008, 6.026, 7.103], [2.004, 6.021, 7.113], [-2.01, 8.027, 8.49], [-2.056, 4.009, 8.512], [-5.961, 4.008, 8.526], [2.045, 8.033, 8.542], [1.968, 4.009, 8.546], [-0.002, 8.057, 9.889], [-4.011, 8.007, 9.906], [-0.09, 3.963, 9.927], [-7.935, 4.02, 9.94], [-3.999, 3.986, 10.024], [-0.096, 6.028, 11.266], [-3.912, 10.008, 11.323], [-4.046, 6.06, 11.427], [0.007, 1.992, 11.424], [0.018, 9.968, 11.439], [1.973, 6.064, 12.884], [-6.046, 6.962, 12.96], [-2.015, 6.681, 13.019], [-1.966, 1.12, 13.0], [-1.991, 9.685, 13.232], [-3.764, 11.346, 15.703], [-4.552, 3.478, 15.69], [-1.788, 5.453, 15.702], [-6.389, 6.038, 15.728], [-1.773, 2.144, 15.736], [1.59, 5.569, 15.822], [-0.346, 8.25, 15.84], [-3.695, 8.129, 15.838], [-4.06, 5.804, 17.308], [1.969, 7.854, 17.342], [-0.032, 3.782, 17.182], [-2.059, 9.837, 17.406], [0.334, 6.09, 18.813], [-5.675, 4.127, 18.806], [-5.749, 7.437, 18.765], [0.275, 9.456, 18.83], [-4.382, 10.23, 18.82], [-2.346, 4.205, 18.775], [-2.423, 7.504, 18.819], [-0.416, 1.521, 18.795], [-5.381, 3.189, 21.669], [0.658, 5.177, 21.704], [-5.44, 6.534, 21.692], [0.587, 8.48, 21.67], [-2.75, 8.433, 21.715], [-0.705, 2.415, 21.657], [-2.678, 5.113, 21.658], [3.342, 7.09, 21.711], [-3.043, 2.788, 23.062], [-5.055, 8.807, 23.314], [-7.059, 4.803, 23.159], [-1.047, 6.795, 23.164]]}, "structure_relaxed_in_r2scan": {"lattice_angstrom": [[4.01, 8.019, 0.0], [-8.019, 4.01, 0.0], [0.948, 2.794, 40.546]], "species": ["Sn", "Sn", "Sn", "Sn", "Sn", "Sn", "Sn", "Sn", "Sn", "Sn", "Sn", "Sn", "Sn", "As", "As", "As", "As", "As", "Ga", "Ga", "Ga", "Ga", "Ga", "As", "As", "As", "As", "As", "Ga", "Ga", "Ga", "Ga", "Ga", "As", "As", "As", "As", "As", "Ga", "Ga", "Ga", "Ga", "Ga", "As", "As", "As", "As", "As", "Ga", "Ga", "Ga", "Ga", "Ga", "As", "As", "As", "As", "As", "Ga", "Ga", "Ga", "Ga", "Ga", "As", "As", "As", "As", "As", "Ga", "Ga", "Ga", "Ga", "Ga", "As", "As", "As", "As", "As", "Ga", "Ga", "Ga", "Ga", "Ga", "As", "As", "As", "As", "As", "Ga", "Ga", "Ga", "Ga", "Ga", "As", "As", "As", "As", "As", "Sn", "Sn", "Sn", "Sn", "Sn", "Sn", "Sn", "Sn", "Sn", "Sn", "Sn", "Sn", "Sn", "Pd", "Pd", "Pd", "Pd", "Sn", "Sn", "Sn", "Sn", "Sn", "Sn", "Sn", "Sn", "Sn", "Sn", "Sn", "Sn", "Sn", "Sn", "Sn", "Sn", "Pd", "Pd", "Pd", "Pd"], "cartesian_positions_angstrom": [[-2.414, 1.713, -15.853], [-1.533, 6.318, -15.841], [1.698, 6.482, -15.862], [-1.673, 9.576, -15.862], [-4.326, 4.315, -15.724], [0.334, 3.708, -15.724], [-4.381, 7.746, -15.749], [-7.59, 4.298, -15.757], [-0.036, 8.022, -13.141], [3.222, 7.976, -13.045], [-3.221, 8.048, -13.006], [-0.556, 3.989, -12.945], [-3.47, 4.029, -12.936], [-4.009, 10.028, -11.377], [-0.039, 1.932, -11.359], [-3.978, 6.076, -11.341], [-4.009, 1.99, -11.311], [-0.003, 6.027, -11.318], [-6.021, 6.012, -9.96], [2.022, 5.939, -9.937], [-2.022, 10.102, -9.932], [-2.006, 1.982, -9.89], [-2.001, 6.034, -9.884], [-2.001, 8.067, -8.514], [2.001, 7.972, -8.514], [-6.017, 7.986, -8.497], [-6.017, 4.043, -8.492], [-2.003, 4.007, -8.492], [-0.0, 8.019, -7.092], [3.996, 8.018, -7.088], [-3.998, 8.019, -7.092], [-0.004, 4.004, -7.078], [-4.005, 4.014, -7.08], [-4.008, 2.004, -5.67], [-4.006, 6.019, -5.668], [-4.01, 10.023, -5.671], [-0.003, 2.0, -5.667], [-0.001, 6.015, -5.67], [2.005, 6.015, -4.253], [-2.005, 2.005, -4.253], [-2.005, 6.015, -4.253], [-2.005, 10.024, -4.253], [-6.015, 6.015, -4.253], [2.005, 8.019, -2.835], [-2.005, 4.01, -2.835], [-2.005, 8.019, -2.835], [-6.015, 4.01, -2.835], [2.005, 4.01, -2.835], [-4.01, 8.019, -1.418], [4.01, 8.019, -1.418], [0.0, 4.01, -1.418], [0.0, 8.019, -1.418], [-4.01, 4.01, -1.418], [-4.01, 10.024, 0.0], [0.0, 2.005, 0.0], [0.0, 6.015, 0.0], [-4.01, 2.005, 0.0], [-4.01, 6.015, 0.0], [-2.005, 6.015, 1.418], [-2.005, 10.024, 1.418], [-6.015, 6.015, 1.418], [2.005, 6.015, 1.418], [-2.005, 2.005, 1.418], [-2.005, 8.019, 2.835], [-6.015, 4.01, 2.835], [2.005, 4.01, 2.835], [2.005, 8.019, 2.835], [-2.005, 4.01, 2.835], [0.0, 4.01, 4.253], [0.0, 8.019, 4.253], [-4.01, 4.01, 4.253], [-4.01, 8.019, 4.253], [0.0, 0.0, 4.253], [0.009, 6.014, 5.673], [-4.004, 2.001, 5.665], [-4.008, 6.017, 5.664], [-4.014, 10.026, 5.672], [0.006, 2.005, 5.674], [-2.003, 6.018, 7.076], [-2.001, 10.026, 7.074], [-2.002, 1.992, 7.088], [-6.003, 6.022, 7.091], [2.008, 6.016, 7.109], [-2.004, 8.023, 8.477], [-2.046, 4.008, 8.492], [-5.957, 4.008, 8.499], [2.056, 8.026, 8.527], [1.976, 4.002, 8.523], [0.01, 8.051, 9.882], [-4.01, 7.996, 9.898], [-0.076, 3.955, 9.913], [-7.921, 4.017, 9.933], [-3.995, 3.978, 9.996], [-0.054, 6.014, 11.24], [-3.882, 10.006, 11.299], [-4.051, 6.03, 11.384], [0.028, 1.994, 11.397], [0.022, 9.975, 11.408], [2.012, 6.099, 12.893], [-6.019, 6.983, 12.942], [-1.99, 6.62, 12.944], [-1.956, 1.156, 12.972], [-1.97, 9.619, 13.207], [-3.79, 11.36, 15.786], [-4.608, 3.455, 15.648], [-1.821, 5.45, 15.659], [-6.388, 6.071, 15.725], [-1.784, 2.174, 15.702], [1.552, 5.551, 15.831], [-0.346, 8.266, 15.871], [-3.67, 8.157, 15.881], [-4.071, 5.8, 17.296], [1.95, 7.852, 17.342], [-0.09, 3.804, 17.209], [-2.061, 9.82, 17.429], [0.314, 6.097, 18.817], [-5.666, 4.13, 18.806], [-5.791, 7.432, 18.743], [0.246, 9.421, 18.882], [-4.407, 10.219, 18.824], [-2.375, 4.195, 18.806], [-2.468, 7.496, 18.864], [-0.438, 1.519, 18.786], [-5.383, 3.212, 21.652], [0.652, 5.193, 21.716], [-5.47, 6.526, 21.69], [0.572, 8.478, 21.695], [-2.761, 8.419, 21.715], [-0.716, 2.401, 21.656], [-2.635, 5.119, 21.658], [3.363, 7.11, 21.702], [-3.053, 2.807, 23.082], [-5.053, 8.825, 23.269], [-7.065, 4.807, 23.201], [-1.05, 6.815, 23.214]]}}, {"contact_face": "(110)", "contact_strains_percent": [-1.5, -4.3], "area_angstrom2": 80.4, "formula": "As40Ga38Pd10Sn35", "electron_barrier_eV": 0.76, "hole_barrier_eV": 0.46, "interface_energy_J_per_m2": 0.69, "k_mesh": [4, 4, 1], "largest_force_eV_per_angstrom": 0.055, "relaxation_settled": true, "thickest_mixed_layer_angstrom": 0.0, "contact_atoms": 45, "contact_atoms_over_3.6_angstrom_from_the_semiconductors": 32, "structure_from_the_learned_potential": {"lattice_angstrom": [[4.01, 8.019, 0.0], [-8.019, 4.01, 0.0], [3.381, 1.969, 36.348]], "species": ["Sn", "Sn", "Pd", "Pd", "Sn", "Sn", "Pd", "Sn", "Sn", "Pd", "Sn", "Sn", "Sn", "Pd", "Ga", "Ga", "Ga", "As", "As", "As", "As", "As", "Ga", "Ga", "Ga", "Ga", "Ga", "As", "As", "As", "As", "As", "Ga", "Ga", "Ga", "Ga", "Ga", "As", "As", "As", "As", "As", "Ga", "Ga", "Ga", "Ga", "Ga", "As", "As", "As", "As", "As", "Ga", "Ga", "Ga", "Ga", "Ga", "As", "As", "As", "As", "As", "Ga", "Ga", "Ga", "Ga", "Ga", "As", "As", "As", "As", "As", "Ga", "Ga", "Ga", "Ga", "Ga", "As", "As", "As", "As", "As", "Ga", "Ga", "Ga", "Ga", "Ga", "As", "As", "As", "As", "As", "Sn", "Sn", "Sn", "Pd", "Sn", "Sn", "Sn", "Sn", "Sn", "Sn", "Pd", "Pd", "Sn", "Sn", "Sn", "Sn", "Sn", "Sn", "Sn", "Sn", "Sn", "Pd", "Pd", "Sn", "Sn", "Sn", "Sn", "Sn", "Sn", "Sn", "Sn"], "cartesian_positions_angstrom": [[1.35, 2.729, -14.394], [-0.583, 8.707, -14.105], [-1.891, 6.344, -14.163], [-7.852, 4.226, -14.032], [-3.953, 7.688, -13.01], [-1.376, 1.973, -12.701], [-5.625, 5.584, -12.253], [-3.017, 4.725, -12.142], [-4.473, 10.509, -11.941], [-3.86, 1.945, -11.763], [-0.35, 7.157, -11.499], [0.819, 3.584, -11.284], [-1.999, 10.109, -10.252], [1.61, 5.898, -10.242], [-5.21, 6.016, -9.777], [-2.47, 1.998, -9.765], [-2.615, 6.031, -9.729], [1.985, 7.86, -8.701], [-5.958, 8.087, -8.552], [-2.027, 8.064, -8.482], [-5.97, 4.06, -8.487], [-1.97, 4.006, -8.465], [3.957, 8.038, -7.173], [0.061, 7.988, -7.131], [0.074, 3.969, -7.09], [-4.009, 8.093, -7.041], [-3.983, 3.974, -7.028], [-4.003, 1.956, -5.662], [-4.01, 6.032, -5.674], [-4.013, 10.086, -5.664], [-0.007, 1.978, -5.683], [0.007, 5.995, -5.689], [2.005, 6.015, -4.253], [-2.005, 2.005, -4.253], [-2.005, 6.015, -4.253], [-2.005, 10.024, -4.253], [-6.015, 6.015, -4.253], [2.005, 8.019, -2.835], [-2.005, 4.01, -2.835], [-2.005, 8.019, -2.835], [-6.015, 4.01, -2.835], [2.005, 4.01, -2.835], [-4.01, 8.019, -1.418], [4.01, 8.019, -1.418], [0.0, 4.01, -1.418], [0.0, 8.019, -1.418], [-4.01, 4.01, -1.418], [-4.01, 10.024, 0.0], [0.0, 2.005, 0.0], [0.0, 6.015, 0.0], [-4.01, 2.005, 0.0], [-4.01, 6.015, 0.0], [-2.005, 6.015, 1.418], [-2.005, 10.024, 1.418], [-6.015, 6.015, 1.418], [2.005, 6.015, 1.418], [-2.005, 2.005, 1.418], [-2.005, 8.019, 2.835], [-6.015, 4.01, 2.835], [2.005, 4.01, 2.835], [2.005, 8.019, 2.835], [-2.005, 4.01, 2.835], [0.0, 4.01, 4.253], [0.0, 8.019, 4.253], [-4.01, 4.01, 4.253], [-4.01, 8.019, 4.253], [0.0, 0.0, 4.253], [-0.019, 6.015, 5.683], [-3.989, 1.997, 5.673], [-4.015, 6.01, 5.672], [-4.021, 10.03, 5.663], [0.01, 2.008, 5.677], [1.991, 6.043, 7.087], [-2.004, 10.025, 7.054], [-6.007, 6.018, 7.103], [-2.03, 6.012, 7.109], [-1.982, 1.991, 7.104], [1.992, 4.034, 8.506], [-5.975, 3.989, 8.504], [-2.062, 8.044, 8.48], [2.063, 8.02, 8.546], [-2.046, 3.988, 8.548], [-0.029, 8.101, 9.821], [-4.057, 8.116, 9.952], [-0.017, 3.991, 9.903], [-3.903, 11.894, 9.973], [-4.033, 3.933, 10.02], [0.068, 1.938, 11.303], [-4.02, 6.065, 11.318], [-0.039, 6.09, 11.181], [-0.206, 9.932, 11.447], [-3.794, 9.973, 11.556], [-2.033, 1.544, 12.864], [-1.984, 6.701, 12.915], [-5.989, 6.138, 13.079], [-1.919, 9.384, 13.328], [1.978, 6.549, 12.814], [-1.711, 4.15, 14.317], [-5.715, 3.736, 14.676], [1.259, 4.448, 14.67], [0.042, 9.145, 15.249], [-3.135, 8.64, 15.667], [2.54, 5.352, 16.756], [-3.488, 3.614, 16.423], [-2.222, 6.041, 16.876], [-4.044, 11.655, 16.556], [-1.037, 2.374, 16.621], [0.62, 7.079, 17.491], [-5.436, 5.348, 17.464], [0.769, 4.004, 18.284], [-1.362, 10.144, 17.928], [-2.51, 3.571, 19.098], [-4.429, 9.597, 19.204], [-1.015, 5.826, 19.546], [-7.042, 3.924, 19.265], [-3.612, 6.718, 19.636], [-1.627, 0.736, 19.484], [-0.631, 8.402, 20.319], [-6.726, 6.33, 20.706], [1.253, 5.761, 21.185], [-4.872, 3.777, 21.053], [-1.877, 5.474, 22.292], [-3.927, 11.56, 22.033]]}, "structure_relaxed_in_r2scan": {"lattice_angstrom": [[4.01, 8.019, 0.0], [-8.019, 4.01, 0.0], [3.471, 1.954, 36.395]], "species": ["Sn", "Sn", "Pd", "Pd", "Sn", "Sn", "Pd", "Sn", "Sn", "Pd", "Sn", "Sn", "Sn", "Pd", "Ga", "Ga", "Ga", "As", "As", "As", "As", "As", "Ga", "Ga", "Ga", "Ga", "Ga", "As", "As", "As", "As", "As", "Ga", "Ga", "Ga", "Ga", "Ga", "As", "As", "As", "As", "As", "Ga", "Ga", "Ga", "Ga", "Ga", "As", "As", "As", "As", "As", "Ga", "Ga", "Ga", "Ga", "Ga", "As", "As", "As", "As", "As", "Ga", "Ga", "Ga", "Ga", "Ga", "As", "As", "As", "As", "As", "Ga", "Ga", "Ga", "Ga", "Ga", "As", "As", "As", "As", "As", "Ga", "Ga", "Ga", "Ga", "Ga", "As", "As", "As", "As", "As", "Sn", "Sn", "Sn", "Pd", "Sn", "Sn", "Sn", "Sn", "Sn", "Sn", "Pd", "Pd", "Sn", "Sn", "Sn", "Sn", "Sn", "Sn", "Sn", "Sn", "Sn", "Pd", "Pd", "Sn", "Sn", "Sn", "Sn", "Sn", "Sn", "Sn", "Sn"], "cartesian_positions_angstrom": [[1.258, 2.757, -14.407], [-0.633, 8.724, -14.07], [-1.96, 6.363, -14.153], [-7.897, 4.203, -14.02], [-4.075, 7.732, -13.122], [-1.392, 1.972, -12.7], [-5.662, 5.618, -12.294], [-3.076, 4.745, -12.144], [-4.451, 10.527, -11.918], [-3.869, 1.936, -11.758], [-0.297, 7.167, -11.497], [0.785, 3.577, -11.231], [-1.982, 10.124, -10.216], [1.626, 5.906, -10.207], [-5.236, 5.989, -9.83], [-2.467, 1.995, -9.769], [-2.576, 6.017, -9.734], [2.011, 7.88, -8.669], [-5.954, 8.061, -8.553], [-2.033, 8.062, -8.471], [-5.958, 4.066, -8.454], [-1.967, 4.0, -8.454], [3.969, 8.042, -7.156], [0.063, 7.979, -7.136], [0.081, 3.962, -7.098], [-4.013, 8.088, -7.038], [-3.979, 3.966, -7.015], [-4.001, 1.948, -5.657], [-4.012, 6.029, -5.668], [-4.011, 10.084, -5.658], [-0.002, 1.983, -5.672], [0.009, 5.988, -5.69], [2.005, 6.015, -4.253], [-2.005, 2.005, -4.253], [-2.005, 6.015, -4.253], [-2.005, 10.024, -4.253], [-6.015, 6.015, -4.253], [2.005, 8.019, -2.835], [-2.005, 4.01, -2.835], [-2.005, 8.019, -2.835], [-6.015, 4.01, -2.835], [2.005, 4.01, -2.835], [-4.01, 8.019, -1.418], [4.01, 8.019, -1.418], [0.0, 4.01, -1.418], [0.0, 8.019, -1.418], [-4.01, 4.01, -1.418], [-4.01, 10.024, 0.0], [0.0, 2.005, 0.0], [0.0, 6.015, 0.0], [-4.01, 2.005, 0.0], [-4.01, 6.015, 0.0], [-2.005, 6.015, 1.418], [-2.005, 10.024, 1.418], [-6.015, 6.015, 1.418], [2.005, 6.015, 1.418], [-2.005, 2.005, 1.418], [-2.005, 8.019, 2.835], [-6.015, 4.01, 2.835], [2.005, 4.01, 2.835], [2.005, 8.019, 2.835], [-2.005, 4.01, 2.835], [0.0, 4.01, 4.253], [0.0, 8.019, 4.253], [-4.01, 4.01, 4.253], [-4.01, 8.019, 4.253], [0.0, 0.0, 4.253], [-0.019, 6.014, 5.677], [-3.994, 1.997, 5.67], [-4.016, 6.01, 5.665], [-4.025, 10.031, 5.662], [0.01, 2.008, 5.674], [1.987, 6.038, 7.086], [-2.009, 10.024, 7.053], [-6.005, 6.012, 7.097], [-2.031, 6.002, 7.098], [-1.985, 1.988, 7.099], [1.987, 4.026, 8.492], [-5.973, 3.991, 8.495], [-2.072, 8.033, 8.459], [2.059, 8.018, 8.537], [-2.052, 3.985, 8.534], [-0.042, 8.094, 9.804], [-4.063, 8.108, 9.938], [-0.025, 3.981, 9.891], [-3.905, 11.89, 9.967], [-4.032, 3.923, 10.017], [0.054, 1.941, 11.294], [-4.033, 6.059, 11.301], [-0.03, 6.078, 11.151], [-0.224, 9.921, 11.429], [-3.779, 9.966, 11.524], [-2.054, 1.53, 12.848], [-1.974, 6.683, 12.872], [-6.003, 6.144, 13.07], [-1.921, 9.375, 13.32], [1.994, 6.527, 12.779], [-1.731, 4.154, 14.337], [-5.71, 3.733, 14.645], [1.244, 4.466, 14.664], [0.012, 9.17, 15.279], [-3.154, 8.624, 15.638], [2.546, 5.372, 16.749], [-3.513, 3.655, 16.447], [-2.21, 6.084, 16.902], [-4.008, 11.648, 16.555], [-1.061, 2.345, 16.616], [0.62, 7.061, 17.524], [-5.431, 5.317, 17.545], [0.802, 3.964, 18.253], [-1.384, 10.168, 17.924], [-2.491, 3.583, 19.078], [-4.457, 9.62, 19.225], [-0.997, 5.838, 19.566], [-7.056, 3.933, 19.281], [-3.581, 6.76, 19.658], [-1.608, 0.754, 19.558], [-0.588, 8.433, 20.25], [-6.729, 6.321, 20.734], [1.273, 5.792, 21.216], [-4.824, 3.82, 21.009], [-1.825, 5.475, 22.296], [-3.902, 11.584, 22.052]]}}], "notes_on_the_results": {"notes": ["in cell 1 the two interfaces together are rich in the semiconductor's anions, as the search could choose among a face's endings and add atoms; a real contact with fewer to draw on could have another barrier", "the search could add or remove atoms at the chemical potentials given, as if from a reservoir, and the interface energy includes what that gained; had the two crystals been their only source, with pure elements left over, the same cells would give 0.94 J/m², or less if those elements reacted in turn", "the calculated gap is 0.2 to 0.4 eV narrower than the measured one"]}, "run_times": ["structure search with the learned potential PET-MAD, 2 runs (123 to 135 atoms): 487 to 565 s each on 16 vCPUs (AMD EPYC).", "r²SCAN relaxation in our DFT code, 2 runs (123 to 135 atoms): 188 to 197 s each on 16 vCPUs (AMD EPYC).", "r²SCAN single point in our DFT code (135 atoms): 407 s on 60 vCPUs (Intel Xeon).", "r²SCAN single point in our DFT code (123 atoms): 229 s on 16 vCPUs (AMD EPYC)."]}